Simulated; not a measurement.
{"formula": "MgIn2O4", "space_group": "Imma", "property": "band gap", "method": {"name": "HSE06, without phonons or spin–orbit coupling, but for the values that name the coupling", "program": "dft", "known_error": "In our tests on 31 oxides and halides of Zn, Cd, Ga, In, Ge, Sn or Sb, HSE06's gap was nearly always narrower than the measured one, by 0.55 eV on average."}, "values": {"band_gap_eV": 2.97, "gap_type": "direct", "valence_top_at": "Γ", "conduction_bottom_at": "Γ", "least_direct_gap_eV": 2.97, "band_gap_with_spin_orbit_eV": 2.98}, "structure": {"cell": {"a": 6.241, "b": 6.357, "c": 8.847}, "sites": [["Mg", "4c", 0.25, 0.25, 0.25], ["In", "4a", 0, 0, 0], ["In", "4e", 0, 0.25, 0.6308], ["O", "8h", 0, 0.0241, 0.2428], ["O", "8i", 0.2358, 0.25, 0.0119]], "relaxed_in": "r²SCAN", "starting_structure": "a calculated one from the Materials Project"}, "ground_state": {"method": "r²SCAN", "program": "dft", "energy_above_hull_meV_per_atom": 33, "band_gap_eV": 2.01, "magnetic_order": "none"}, "notes_on_the_results": {"notes": ["The gap with spin–orbit coupling is HSE06's, plus the 0.01 eV that the coupling adds to the gap in r²SCAN on this structure."]}, "run_times": {"this_property": ["HSE06 single point with band energies (14 atoms, 4×4×4 k-mesh, bands at 2 k-points): 20 s on 16 vCPUs (AMD EPYC).", "r²SCAN+SOC single point with band energies (14 atoms, 4×4×4 k-mesh, with a search for the band edges over many further k-points): 9 s on 16 vCPUs (AMD EPYC).", "Together these used 7.7 vCPU-minutes.", "Of these, the runs added for a study of the band edges with spin–orbit coupling (methods run: r²SCAN+SOC) used 2.4 vCPU-minutes.", "A calculation may also rest on runs that weren't added for it."]}}